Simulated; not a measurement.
{"formula": "CaNi4O8", "space_group": "R-3m", "property": "a calculation that gave no result", "of": {"calculation": "a search for hops in a learned potential", "settings": {"ion": "Ca", "by": "interstitial"}}, "method": {"name": "a search for hops in a learned potential, for the crystal as relaxed in r²SCAN+U (U = 2.4 eV on Ni)", "program": "UPET 0.3.1, and the DFT code"}, "notes": ["The remaining notes are on the crystal's structure and ground state.", "In our tests on oxides of divalent Mn or Ni, the gap in r²SCAN with a U was mostly too narrow, by up to 1.8 eV.", "r²SCAN+U can choose the wrong magnetic order, or give one to a crystal that really has none."], "structure": {"cell": {"a": 5.662, "c": 16.746}, "sites": [["Ca", "3a", 0, 0, 0], ["Ni", "3b", 0, 0, 0.5], ["Ni", "9d", 0.5, 0, 0.5], ["O", "6c", 0, 0, 0.2233], ["O", "18h", 0.1557, 0.8443, 0.1073]], "relaxed_in": "r²SCAN+U (U = 2.4 eV on Ni)", "starting_structure": "a calculated one from the Materials Project"}, "ground_state": {"method": "r²SCAN+U", "program": "dft", "energy_above_hull_meV_per_atom": 24, "magnetic_order": "antiferromagnetic"}, "notes_on_the_results": {"notes": ["No barrier is given for interstitial Ca, since the search in the learned potential failed to reach the saddle of a hop that may decide the barrier. So DFT had no sound path to calculate. The search ran in the learned potential PET-OMat, in a supercell of 104 atoms that repeats every 11.3 Å, with the crystal's lattice held. The interstitial and its saddles were then relaxed again in a cell of 312 atoms (12.9 Å), whose energies are given. The potential has no notion of charge. The interstitial can rest in several forms. Form A is at (0.17, 0.33, 0.33), with 6 O at 2.29 to 2.40 Å, 6 Ni at 3.16 to 3.22 Å and 2 Ca at 3.30 Å. Form B, which is 0.04 eV higher, is a pair of Ca atoms 4.43 Å apart that share one Ca site. Form C, which is 0.62 eV higher, is at (0.33, 0.67, 0.02), with 4 O at 2.13 to 2.24 Å and 1 Ni at 2.71 Å. Energies are counted from the interstitial's lowest form. The interstitial's lowest hops are one from form A to form B, of 2.21 Å along a, with its saddle at 0.28 eV; one from form B to form B, in which 3 atoms move, but not in step, by 3.02, 2.21 and 2.21 Å, at 0.61 eV; one from form A to form C, in which 2 atoms move, but not in step, by 3.28 and 2.79 Å, at 0.80 eV; one from form C to form C, in which 2 atoms move together, by 3.28 and 3.28 Å, at 1.33 eV; one from form B to form B, in which the interstitial only turns in place, 2 atoms moving by 2.22 and 2.21 Å, at 1.34 eV. Of 40 candidate hops, 6 were followed to a saddle. The search dropped 4 of the 40 beforehand, for lying over about 5 eV halfway or for sliding to another resting place. As the potential relaxes them, without DFT, the hops that it followed to a saddle cross the crystal along a, or along a like direction in a separate row at 0.28 eV, which is at best an upper limit. That figure doesn't count as a value. Halfway along, and roughly relaxed by the potential in the smaller cell, one hop whose saddle wasn't reached lies at 3.46 eV. The search broke down there, so that is no result. Every barrier, place, length and energy here, but the perfect crystal's, comes from structures that the learned potential relaxed and DFT didn't. Fixed settings of the search for hops, unless a run says otherwise: BFGS relaxes the defect's forms to 0.015 eV/Å or for 150 steps, whichever comes first. Each hop is first relaxed halfway along, in up to 5 of the roomiest ways past the atoms in between. Only hops that may bear on a barrier, and a few more, get a band, by one of those ways. Another way gets one only if its middle lies below that band's top, so a lower way can be missed. A band starts with 5 to 9 images between its ends, and has springs of 1 eV/Å² and the improved tangent. FIRE moves it to 0.3 eV/Å or for 25 steps, and then, with its top image climbing and looser limits for the others, to 0.04 eV/Å or for 80 steps. A band that passes a resting place is split there. A top image that hasn't settled is then moved on its own, by BFGS. A hop is given up if its ends relax to other places, if over 0.12 eV/Å is left on its top image, or if an atom jumps over 2.2 Å between images. In a larger cell BFGS relaxes each form and saddle to 0.01 eV/Å or for 110 steps, with a saddle kept from moving along its unstable mode, or along its band if none is found. It counts as lost there if its fastest atom's distance to one of its 4 nearest neighbours changes by over 0.3 Å. Any band still running 120 minutes into the search is stopped, and so is any relaxation at 180 minutes. Fixed settings of the denser bands in PET-OMat: up to 12 hops that still have no saddle, and may decide the easiest path or the barrier that was asked for, get such bands from two starts, and keep the lower. Those have 7 to 35 images between their ends, whatever number the run has set, and springs of 5 eV/Å². FIRE moves them whole for up to 250 steps, and only then do their top images climb, by BFGS. They are given up 220 minutes into the search, and in this potential the search's other two limits on time are 180 minutes longer than usual. Within one search, any second potential only recalculates the energies, with no atom moved, and its figures aren't given here."]}, "run_times": {"this_calculation": ["The learned potential PET-OMat, relaxations and nudged elastic bands for an interstitial's hops, then single points of the smaller cell in MACE-MPA-0 (105 atoms, at least 6 paths, minima and saddles relaxed again with 313 atoms): 3.3 h on 16 vCPUs (AMD EPYC)."]}}